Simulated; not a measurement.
{"conductor": "Ru (hcp)", "grain_boundary": "asymmetric 53° boundary (12 -10 -2 3)/(-4 -6 10 13)", "guest": "O", "series": ["One O atom in each repeat of the asymmetric 53° boundary (12 -10 -2 3)/(-4 -6 10 13) of Ru (hcp)"], "method_of_the_energies": "Plane-wave PAW DFT in our DFT code, at 0 K, without vibrations or spin–orbit coupling. The periodic cell has 288 atoms, and two boundaries about 15 Å apart, which an inversion makes alike. r²SCAN relaxed its atoms (to 0.015 eV/Å, on a coarser mesh, and without the program's test for saddles) and its third vector. The energies are single points on a mesh of 16 k-points in the whole zone, in a single layer along the normal, with a Gaussian smearing of 0.15 eV extrapolated to none, and with the search for lower electronic states on. Those in PBEsol and RPBE are on r²SCAN's structures, scaled evenly to each method's own bulk volume. The plane waves fade out smoothly around 540 eV in r²SCAN, 510 eV in PBEsol and 510 eV in RPBE. The segregation energy is the cost of moving the guest to the boundary from the perfect crystal, so a negative one favours the boundary. In the perfect crystal the guest has the lowest of 3 forms that r²SCAN relaxed, in holes that a learned potential proposed or in an atom's place. That cell is fixed, and has 144 sites and 66 k-points. Any of the host's atoms that are gained or lost count at the bulk's energy. The clean boundary has the same cutoffs and k-points.", "method_of_the_resistance": "Landauer transmission at zero bias between two semi-infinite perfect crystals, from plane-wave PAW DFT in our DFT code, in r²SCAN, PBEsol and LAK (the meta-GGA of Lebeda, Aschebrock and Kümmel), all on one structure. The junction's potential comes from a slab of 432 atoms, with about 15 Å or more of each crystal, k-points that span 38 Å or more, a Gaussian smearing of 0.1 eV and no search for lower electronic states. Each crystal's potential comes from a bulk run of its own. The plane waves fade out smoothly around 540 eV in r²SCAN, 510 eV in PBEsol and 570 eV in LAK. The conductance per area, G, is averaged over the electrons' energies at 300 K, with the atoms at rest, and is summed over 42 inequivalent k-points in r²SCAN, on a fixed mesh of 10×8. With G₁ and G₂ the perfect crystals' ballistic conductances, the specific resistance is 1/G − (1/G₁ + 1/G₂)/2, a formula that takes the arriving electrons' directions to be randomised. 1 fΩ m² is 10⁻¹⁵ Ω m². The junction is one boundary of the periodic cell, cut midway to the next on each side, and not relaxed again. The program's second, refined self-consistent run was left out.", "structure_found_by": "The clean boundary is the lowest that r²SCAN relaxed after a search on learned potentials. The learned potential PET-MAD relaxed one O atom in each of 181 of the boundary's holes, which gave 161 unlike sites that lie within 4 Å of its plane and beside a disturbed atom. This series takes that potential's three lowest, and others spread evenly over its ranks. This one was number 153 from the lowest, and r²SCAN relaxed it, with no annealing. The guests repeat with the cell.", "tests": "For three lone O and C atoms at such boundaries in Ru and Cu, finer meshes at the boundary changed the segregation energy by at most 0.025 eV (2.5%). A finer sum over k-points, with 15 Å of each crystal in place of 11, changed the added resistance by at most 3% of itself. Thicker grains weren't tested with a guest. Without one, grains about 1.7 times as thick changed the resistance by 7% in MoSi2, by 4% in Cu and by under 2% in seven other conductors. On 15 ordered grain boundaries in 11 conductors, 25 Å of each crystal in the slab changed the resistance by at most 0.5%. As a second code, SIESTA with TBtrans repeated 21 of our smaller general boundaries and faults in PBEsol, on the same structures and by the same formula. Of those, 9 had guests, and all were drawn at random. Our DFT code's whole resistance differed from SIESTA's by a median 0.9%, and by at most 19%.", "lab_check": "We found no usable measurement of what a known amount of an impurity adds to a boundary's resistance. On elemental metals' clean boundaries this method missed its lab check, as in earlier studies, since real polycrystals resisted up to several times as much. These energies haven't been compared with measurements.", "geometry": {"chosen": "At random, from the boundaries with unlike planes on the two sides that fit a small periodic cell, are turned by over 15° and lie over 10° from a symmetric one. It stands for a general boundary, but isn't a draw from a real film's.", "lower grain": {"plane": "(12 -10 -2 3)", "along_x": "[-1 -4 5 -6]"}, "upper grain": {"plane": "(-4 -6 10 13)", "along_x": "[-1 -4 5 -6]"}, "disorientation_deg": 53, "that_smallest_equivalent_rotation's_axis_from_the_boundary's_normal_deg": 54, "largest_strain_of_either_grain_in_the_plane_percent": 0.12, "r²SCAN_lattice_constants_A": [2.704, 2.704, 4.262]}, "guests_per_nm2": 0.77, "segregation_energy_eV": {"r²SCAN": 0.41, "PBEsol": 0.39, "RPBE": 0.42}, "resistance": {"r²SCAN": {"specific_resistance_fOhm_m2": 0.841, "conductance_per_fOhm_m2": 0.6794, "perfect_crystal's_ballistic_conductance_per_fOhm_m2": {"lower grain": 1.47, "upper grain": 1.73}, "percent_of_channels_reflected": {"lower grain": 53.7, "upper grain": 60.6}, "percent_that_must_reflect_for_want_of_a_channel_at_the_same_wavevector_of_this_cell": {"lower grain": 0.0, "upper grain": 15.0}, "change_in_the_resistance_on_every_other_k_point_percent": 0.4}, "PBEsol": {"specific_resistance_fOhm_m2": 0.841, "conductance_per_fOhm_m2": 0.6781, "perfect_crystal's_ballistic_conductance_per_fOhm_m2": {"lower grain": 1.46, "upper grain": 1.72}, "percent_of_channels_reflected": {"lower grain": 53.5, "upper grain": 60.5}, "percent_that_must_reflect_for_want_of_a_channel_at_the_same_wavevector_of_this_cell": {"lower grain": 0.0, "upper grain": 15.0}, "change_in_the_resistance_on_every_other_k_point_percent": 0.3}, "LAK": {"specific_resistance_fOhm_m2": 0.851, "conductance_per_fOhm_m2": 0.6752, "perfect_crystal's_ballistic_conductance_per_fOhm_m2": {"lower grain": 1.47, "upper grain": 1.73}, "percent_of_channels_reflected": {"lower grain": 54.0, "upper grain": 60.9}, "percent_that_must_reflect_for_want_of_a_channel_at_the_same_wavevector_of_this_cell": {"lower grain": 0.0, "upper grain": 15.0}, "change_in_the_resistance_on_every_other_k_point_percent": 0.5}}, "its_range_across_methods_as_percent_of_their_mean": 1.2, "resistivity_that_one_such_boundary_across_a_line_every_10_nm_would_add_uOhm_cm": {"r²SCAN": 8.41, "PBEsol": 8.41, "LAK": 8.51}, "the_clean_boundary": {"r²SCAN_energy_J_m2": 2.04, "specific_resistance_fOhm_m2": {"r²SCAN": 0.787, "PBEsol": 0.787, "LAK": 0.795}}, "added_resistance": {"fOhm_m2": {"r²SCAN": 0.054, "PBEsol": 0.054, "LAK": 0.056}, "as_percent_of_the_clean": {"r²SCAN": 6.9, "PBEsol": 6.8, "LAK": 7.0}, "agreement": "Every method has the resistance rise.", "fOhm_m2_on_every_other_k_point": {"r²SCAN": 0.052, "PBEsol": 0.052, "LAK": 0.054}}, "the_boundary": {"about": "In r²SCAN, against the perfect crystal with as many atoms. An atom is disturbed if its dozen or so nearest neighbours lie, as a root mean square, over 0.26 Å from their places on either side. Those counts, the distances and the holes are of the host's atoms alone. A guest's neighbours reach to 1.25 times its shortest bond to another element, allowing for the atoms' sizes.", "guests": [{"height_over_the_boundary's_plane_A": 3.8, "neighbours_A": [["Ru", 1.95], ["Ru", 1.96], ["Ru", 1.98], ["Ru", 2.13], ["Ru", 2.22], ["Ru", 2.23]], "Voronoi_volume_A3": 9.1, "Bader_charge_e": -1.05}], "the_guest_in_the_bulk": {"sort": "an added atom", "neighbours_A": [["Ru", 1.88], ["Ru", 1.91], ["Ru", 1.91], ["Ru", 1.91]], "Voronoi_volume_A3": 9.9, "Bader_charge_e": -0.98}, "farthest_that_a_host_atom_moved_A": 0.27, "with_the_guests": {"repeat's_area_A2": 129.8, "excess_volume_A3_per_A2": 0.29, "disturbed_atoms_per_nm2": 34.7, "thickness_of_their_layer_A": 6.1, "change_in_pairs_within_3.24_A_per_nm2": {"Ru–Ru": -15.4}, "shortest_distances_A": {"Ru–Ru": {"here": 2.32, "in_the_bulk": 2.64}}, "roomiest_hole's_distance_to_its_atoms_A": {"here": 2.19, "in_the_bulk": 1.89}}, "clean": {"repeat's_area_A2": 129.8, "excess_volume_A3_per_A2": 0.25, "disturbed_atoms_per_nm2": 33.9, "thickness_of_their_layer_A": 5.7, "change_in_pairs_within_3.24_A_per_nm2": {"Ru–Ru": -14.6}, "shortest_distances_A": {"Ru–Ru": {"here": 2.32, "in_the_bulk": 2.64}}, "roomiest_hole's_distance_to_its_atoms_A": {"here": 2.17, "in_the_bulk": 1.89}}}, "structure": {"repeat_in_the_plane_A": [[11.129, 0.0, 0.0], [1.6223, 11.665, 0.0]], "lower_crystal": {"fills_the_heights_below_A": 0.0, "vectors_A": [[11.129, 0.0, 0.0], [1.6223, 11.665, 0.0], [-1.6306, -4.7782, 0.208]], "atoms_A": [["Ru", 2.94, 4.907, -0.087], ["Ru", 1.634, 3.527, 1.751]]}, "atoms_between_A": [["Ru", 9.812, 6.754, 0.094], ["Ru", 1.307, 0.129, 0.118], ["Ru", 8.187, 1.977, 0.268], ["Ru", 1.295, 7.015, 0.346], ["Ru", 8.175, 8.872, 0.526], ["Ru", 10.804, 2.241, 0.526], ["Ru", 6.546, 4.091, 0.676], ["Ru", 10.783, 9.12, 0.756], ["Ru", 9.161, 4.346, 0.917], ["Ru", 6.522, 10.976, 0.922], ["Ru", 4.903, 6.186, 1.131], ["Ru", 9.147, 11.232, 1.187], ["Ru", 3.266, 1.407, 1.304], ["Ru", 7.528, 6.458, 1.373], ["Ru", 5.88, 1.676, 1.553], ["Ru", 3.246, 8.321, 1.576], ["Ru", 1.655, 3.532, 1.735], ["Ru", 5.87, 8.577, 1.782], ["Ru", 1.611, 10.412, 1.966], ["Ru", 4.283, 3.76, 1.973], ["Ru", 11.127, 5.642, 2.175], ["Ru", 4.231, 10.676, 2.243], ["Ru", 9.502, 0.843, 2.351], ["Ru", 2.616, 5.906, 2.438], ["Ru", 0.99, 1.121, 2.601], ["Ru", 9.501, 7.748, 2.635], ["Ru", 7.843, 2.967, 2.771], ["Ru", 12.099, 8.013, 2.867], ["Ru", 10.484, 3.248, 3.008], ["Ru", 7.842, 9.856, 3.039], ["Ru", 6.258, 5.044, 3.204], ["Ru", 10.464, 10.11, 3.284], ["Ru", 8.872, 5.296, 3.432], ["Ru", 4.568, 0.298, 3.445], ["Ru", 7.152, 0.563, 3.618], ["Ru", 4.575, 7.19, 3.624], ["Ru", 2.958, 2.359, 3.799], ["Ru", 7.174, 7.487, 3.819], ["Ru", 5.58, 2.62, 4.049], ["Ru", 2.891, 9.28, 4.11], ["Ru", 1.339, 4.504, 4.269], ["Ru", 5.533, 9.541, 4.316], ["Ru", 3.998, 4.773, 4.396], ["Ru", 12.393, 11.39, 4.399], ["Ru", 9.127, 1.867, 4.683], ["Ru", 10.87, 6.624, 4.71], ["Ru", 3.858, 11.646, 4.755], ["Ru", 2.29, 6.87, 4.946], ["Ru", 0.643, 2.121, 5.011], ["Ru", 9.15, 8.778, 5.108], ["Ru", 7.557, 3.876, 5.349], ["Ru", 7.451, 10.865, 5.513], ["Ru", 11.734, 9.005, 5.53], ["Ru", 10.19, 4.21, 5.588], ["Ru", 5.937, 6.068, 5.647], ["Ru", 8.502, 6.359, 5.661], ["Ru", 10.008, 11.174, 5.673], ["Ru", 4.26, 1.244, 5.926], ["Ru", 4.251, 8.102, 6.039], ["Ru", 2.816, 3.341, 6.15], ["Ru", 6.944, 8.516, 6.512], ["Ru", 5.352, 3.53, 6.606], ["Ru", 0.44, 0.407, 6.734], ["Ru", 5.003, 10.4, 6.792], ["Ru", 3.758, 5.568, 6.812], ["Ru", 6.825, 1.355, 6.841], ["Ru", 1.211, 5.278, 6.883], ["Ru", 9.368, 1.851, 7.04], ["Ru", 2.441, 9.638, 7.249], ["Ru", 10.136, 6.353, 7.438], ["Ru", 11.226, 10.812, 7.766], ["Ru", 7.511, 5.927, 7.791], ["Ru", 8.565, 10.513, 7.86], ["Ru", 1.589, 2.41, 7.883], ["Ru", 5.318, 7.203, 8.078], ["Ru", 10.493, 3.837, 8.18], ["Ru", 2.585, 7.184, 8.211], ["Ru", 7.827, 3.487, 8.295], ["Ru", 4.712, 0.212, 8.347], ["Ru", 11.44, 8.364, 8.452], ["Ru", 3.666, 11.644, 8.607], ["Ru", 5.445, 4.643, 8.705], ["Ru", 8.809, 8.082, 8.769], ["Ru", 2.846, 4.498, 8.957], ["Ru", 10.81, 1.156, 9.077], ["Ru", 6.577, 9.355, 9.108], ["Ru", 8.215, 0.9, 9.157], ["Ru", 3.969, 9.099, 9.391], ["Ru", 11.823, 5.797, 9.458], ["Ru", 5.967, 2.151, 9.504], ["Ru", 9.24, 5.495, 9.723], ["Ru", 3.276, 1.98, 9.826], ["Ru", 1.717, 10.339, 9.827], ["Ru", 10.215, 10.05, 10.03], ["Ru", 7.005, 6.847, 10.109], ["Ru", 4.079, 6.684, 10.201], ["Ru", 0.991, 3.225, 10.251], ["Ru", 7.901, 11.296, 10.407], ["Ru", 9.504, 2.95, 10.474], ["Ru", 1.921, 7.834, 10.658], ["Ru", 5.299, 11.072, 10.67], ["O", 5.511, 5.475, 10.769], ["Ru", 10.487, 7.535, 10.876], ["Ru", 7.299, 4.159, 10.882], ["Ru", 4.573, 3.756, 11.082], ["Ru", 1.359, 0.669, 11.096], ["Ru", 8.217, 8.795, 11.24], ["Ru", 9.868, 0.387, 11.333], ["Ru", 2.327, 5.206, 11.495], ["Ru", 5.588, 8.573, 11.53], ["Ru", 7.567, 1.66, 11.634], ["Ru", 10.862, 4.963, 11.764], ["Ru", 3.328, 9.793, 11.888], ["Ru", 4.959, 1.394, 11.92], ["Ru", 11.816, 9.543, 12.155], ["Ru", 8.615, 6.234, 12.167], ["Ru", 2.661, 2.665, 12.32], ["Ru", 9.531, 10.78, 12.538], ["Ru", 6.043, 6.04, 12.56], ["Ru", 11.165, 2.411, 12.569], ["Ru", 3.638, 7.242, 12.748], ["Ru", 6.935, 10.515, 12.769], ["Ru", 8.889, 3.673, 12.939], ["Ru", 1.029, 6.974, 12.979], ["Ru", 3.014, 0.117, 13.145], ["Ru", 6.275, 3.395, 13.216], ["Ru", 9.872, 8.25, 13.367], ["Ru", 2.006, 11.531, 13.395], ["Ru", 3.989, 4.676, 13.58], ["Ru", 7.26, 7.993, 13.625], ["Ru", 9.2, 1.134, 13.774], ["Ru", 1.387, 4.412, 13.82], ["Ru", 4.96, 9.238, 13.99], ["Ru", 6.601, 0.869, 14.007], ["Ru", 2.345, 8.978, 14.223], ["Ru", 10.22, 5.677, 14.224], ["Ru", 4.311, 2.129, 14.408], ["Ru", 7.608, 5.428, 14.467], ["Ru", 11.181, 10.241, 14.613], ["Ru", 1.696, 1.872, 14.65], ["Ru", 5.286, 6.695, 14.868], ["Ru", 8.572, 9.999, 14.876], ["Ru", 10.539, 3.135, 15.034], ["Ru", 2.679, 6.434, 15.068]], "upper_crystal": {"fills_the_heights_above_A": 15.156, "vectors_A": [[11.129, 0.0, 0.0], [1.6223, 11.665, 0.0], [-5.8868, -3.5539, 0.2078]], "atoms_A": [["Ru", 3.989, 4.683, 13.58], ["Ru", 2.682, 6.432, 15.07]]}}, "run_times": ["relaxations of the guest in the boundary's holes, on the learned potential PET-MAD (288 atoms): 645 s on 32 vCPUs (Intel Xeon).", "r²SCAN relaxation of the boundary with its guest, in our DFT code (288 atoms): 22 s on one H200.", "r²SCAN single points of the grains' perfect crystals, in our DFT code, 2 runs (2 atoms): 6 to 27 s each on one H200.", "r²SCAN relaxation of the clean boundary, in our DFT code (286 atoms): 12 s on one H200.", "relaxations of the guest in the perfect crystal's holes, on the learned potential PET-MAD (145 atoms): 95 s on 16 vCPUs (Intel Xeon).", "r²SCAN relaxation of the guest in the perfect crystal, in our DFT code, 3 runs (144 to 145 atoms): 184 to 344 s each on 16 vCPUs (AMD EPYC).", "r²SCAN single point of the perfect supercell, in our DFT code (144 atoms): 56 s on 16 vCPUs (AMD EPYC).", "r²SCAN single point of the guest in the perfect crystal, in our DFT code (145 atoms): 90 s on one H200.", "r²SCAN single point of the perfect supercell, in our DFT code (144 atoms): 72 s on one H200.", "PBEsol relaxation of the bulk, in our DFT code (2 atoms): 8 s on 16 vCPUs (AMD EPYC).", "PBEsol single point of the guest in the perfect crystal, in our DFT code (145 atoms): 56 s on one H200.", "PBEsol single point of the perfect supercell, in our DFT code (144 atoms): 40 s on one H200.", "RPBE relaxation of the bulk, in our DFT code (2 atoms): 9 s on 16 vCPUs (AMD EPYC).", "RPBE single point of the guest in the perfect crystal, in our DFT code (145 atoms): 57 s on one H200.", "RPBE single point of the perfect supercell, in our DFT code (144 atoms): 44 s on one H200.", "r²SCAN single point of the bicrystal with its guests, in our DFT code (288 atoms): 117 s on one H200.", "PBEsol single point of the bicrystal with its guests, in our DFT code (288 atoms): 62 s on one H200.", "PBEsol single points of the grains' perfect crystals, in our DFT code (2 atoms): 13 s on one H200.", "RPBE single point of the bicrystal with its guests, in our DFT code (288 atoms): 65 s on one H200.", "RPBE single points of the grains' perfect crystals, in our DFT code (2 atoms): 12 s on one H200.", "r²SCAN single point of the bicrystal, in our DFT code (286 atoms): 119 s on one H200.", "PBEsol single point of the bicrystal, in our DFT code (286 atoms): 53 s on one H200.", "RPBE single point of the bicrystal, in our DFT code (286 atoms): 68 s on one H200.", "r²SCAN transmission in our DFT code, 2 runs (431 to 432 atoms): 468 to 490 s each on one H200.", "PBEsol transmission in our DFT code, 2 runs (431 to 432 atoms): 419 to 425 s each on one H200.", "LAK transmission in our DFT code, 2 runs (431 to 432 atoms): 505 to 511 s each on one H200.", "r²SCAN relaxation of the boundary with its guests taken out again, in our DFT code (286 atoms): 21 s on one H200."]}